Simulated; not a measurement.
{"formula": "Y3Mn2Sb3O14", "space_group": "R-3m", "property": "refractive index and optical absorption", "method": {"name": "r²SCAN+U by independent particles, moved to HSE06's gap, without excitons, local fields, phonons or spin–orbit coupling", "program": "dft", "known_error": "We have no test on magnets, and in our tests on 54 other crystals with direct gaps over 1.2 eV, it missed the refractive index measured below the gap by 3% on average."}, "notes": ["In a magnet one shift for all transitions is crude, and those within an ion's own shell, which colour many such crystals, are missing. If p, d or f levels of Sb form a band edge, spin–orbit coupling mixes them, which can brighten a weak or forbidden transition, though not one that parity forbids, and can shrink the spread between polarisations.", "The onsets share the error of HSE06's gap. In our tests on eight chalcogenides of divalent manganese, HSE06 missed the measured gap by 0.3 eV on average, and was about 1 eV too narrow in the one oxide.", "The remaining notes are on the crystal's structure and ground state.", "In our tests on oxides of divalent Mn or Ni, the gap in r²SCAN with a U was mostly too narrow, by up to 1.8 eV.", "r²SCAN+U can choose the wrong magnetic order, or give one to a crystal that really has none."], "caution": "The crystal's structure or ground state is in some doubt; see the notes after the results.", "values": {"refractive_index_at_long_wavelengths": 1.94, "electronic_permittivity": 3.77, "refractive_index_at_589_nm": 1.98, "refractive_index_at_589_nm_by_polarisation": {"across c": 1.98, "along c": 1.99}, "birefringence_at_long_wavelengths": 0.009, "birefringence_at_589_nm": 0.01, "abbe_number": null, "onset_of_direct_absorption_at_1_per_μm_eV": 3.54, "onset_above_band_gap_eV": 1.01, "onset_of_direct_absorption_at_10_per_μm_eV": 5.37, "direct_absorption_at_589_nm_per_μm": 0, "efficiency_of_an_ideal_solar_cell_0.5_μm_thick_by_direct_absorption_percent": 2.4}, "structure": {"cell": {"a": 7.39, "c": 17.309}, "sites": [["Y", "9d", 0.5, 0, 0.5], ["Mn", "3a", 0, 0, 0], ["Mn", "3b", 0, 0, 0.5], ["Sb", "9e", 0.5, 0, 0], ["O", "6c", 0, 0, 0.1185], ["O", "18h", 0.1343, 0.8657, 0.6863], ["O", "18h", 0.1521, 0.8479, 0.4449]], "relaxed_in": "r²SCAN+U (U = 1.7 eV on Mn)", "starting_structure": "a calculated one from the Materials Project"}, "ground_state": {"method": "r²SCAN+U", "program": "dft", "energy_above_hull_meV_per_atom": 0, "magnetic_order": "ferrimagnetic", "kind_of_order_is_decided_in_this_method": false}, "notes_on_the_results": {"notes": ["Every transition is moved up by 0.91 eV, which makes the least direct gap 2.53 eV, as in HSE06. That is also its band gap.", "The transition across r²SCAN+U's least direct gap, at Γ, is forbidden or nearly so: its Kane energy 2|p|²/m is under 0.01 eV. The first transition at that point whose mean Kane energy is 1 eV or more lies 2.32 eV higher.", "Direct absorption that is under 1 per μm, but can still matter in a thick piece, begins at the least direct gap of 2.53 eV.", "Some polarisation reaches 1 per μm at 3.41 eV, and at 3.59 eV all of them do, a spread of 0.17 eV. By axis, it is first reached at 3.59 eV across c and 3.41 eV along c.", "Up to 10 eV, the mean ε₂, smoothed by 0.1 eV, has peaks of 0.26 at 3.9 eV and 4.7 at 9.7 eV.", "The mean index rises by 0.0310 from 656 to 486 nm, for an Abbe number of 31.7, which doesn't count, since the crystal absorbs at or near those wavelengths.", "Sunlight (AM1.5G) offers 5.8 mA/cm² above the band gap of 2.53 eV, of which a film 500 nm thick on a mirror, with no reflection at its front, absorbs 1.2. With only the radiative loss of a perfect absorber with that gap, a film's efficiency would be 2.4%.", "The remaining notes are on the crystal's structure and ground state.", "The magnetic order is undecided, since the lowest states are too close to rank with confidence."]}, "run_times": {"this_property": ["HSE06 single point with band energies (22 atoms, 3×3×3 k-mesh, bands at 3 k-points, spin-polarised): 47 s on 16 vCPUs (AMD EPYC).", "r²SCAN+U single point with independent-particle optics (22 atoms, 6×6×6 k-mesh, 183 bands, k·p interpolation between the k-points, spin-polarised): 52 s on 16 vCPUs (AMD EPYC).", "r²SCAN+U single point with independent-particle optics (22 atoms, 6×6×6 k-mesh, 1 k-point for the optics, 56 empty bands, spin-polarised): 34 s on 16 vCPUs (AMD EPYC).", "Together these used 35 vCPU-minutes."]}}